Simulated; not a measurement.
{"property": "XPS core-level shifts at a defect", "host": "rutile GeO₂", "formula": "GeO2", "space_group": "P4_2/mnm", "defect": "vanadium (V, which isn't a vacancy) on a site of Ge", "symbol": "V_Ge(+1)", "charge": 1, "series": ["Core-level shifts of the host's atoms around a guest on a site of Ge in rutile GeO₂"], "method": "Every value is calculated by DFT, and not measured, in the plane-wave PAW program VASP 6.6.1. The cell has 144 sites, on a lattice from r²SCAN in our DFT code, with one mean-value k-point, a cutoff of 410 eV, a finer grid for the density than usual and the PAW files Ge_d_GW, O and V_sv. The start is the lowest state of this charge in an earlier search of many sites, shapes and spins, in r²SCAN and HSE06. Its relaxation is in the meta-GGA r²SCAN, as a closed shell. That state's bonds, charges and core levels are used to choose at most three atoms, within 5.5 Å of the defect. On that structure, r²SCAN, the screened hybrid HSE06 and the GGA PBEsol give each one's binding energy as the difference of two total energies (ΔSCF), without and with a whole core hole. Its electron leaves the cell, the valence electrons relax, and the atoms and the other core electrons are held. The hole has no spin, and there is no spin–orbit coupling. Such an energy holds a constant of the PAW file, so only its shift is given, from a reference in the same supercell. Our own code aligns each cell with the perfect one by its far atoms' core levels, and takes out the potential of a charged defect's images, as Kumagai and Oba's point charges (Phys. Rev. B 89, 195205) in the crystal's calculated static permittivity. Bader charges are from critic2, with the smooth valence density summed in the whole density's basins, so they can differ from all-electron ones. The warm-ups start from neutral atoms' density, which in a charged cell draws a harmless warning from VASP's mixer (BRMIX).", "definitions": "A positive shift is to a higher binding energy. It's that between two peaks of one sample, with one Fermi level, in the limit of few defects. A defect that moves the Fermi level also moves all the peaks together, which isn't counted. A charged defect's own potential is counted, with no screening by free carriers or by a nearby defect of the other sign. The initial-state part is from the Kohn–Sham core level in the ground state, and the screening part is the rest, which is negative where the electrons screen the hole better than at the reference. The final state is the one that an SCF with a closed shell reached, and there are no satellites, widths or intensities. Few atoms lie beside a dilute defect, so a shift doesn't show that its peak could be seen. A small v is a vacancy.", "lab_check": "This method missed its lab check, whose mark was a mean miss of 25%. On 36 shifts of a host's atom with one or two known bonds changed, r²SCAN's mean miss was 0.63 eV, or 56% of the measured shifts' mean size (59% in HSE06 and 52% in PBEsol). Of the 34 that were measured at 0.3 eV or more, it gave 33 the right sign and 1 almost no shift, but it gave the smaller shift of Si–H in silicon the wrong sign. All are lines of O, C, Si, Ge or As, so no metal's line was checked, and none was measured at a lone defect in a bulk crystal. They are of the same bond at a surface, at an interface or in a film, where its strain, screening and charge differ. Our shift was too large in 13 of the 14 where our defect was charged (mostly O–H), and too small in 15 of the 22 where it was neutral. On 6 shifts between two forms of a guest, mostly in heavily doped or implanted samples, r²SCAN's mean miss was 2.55 eV (89%), with every sign right. Most of that miss is from two shifts in SiO₂ between forms of opposite charge, which it made about 2.5 times too large.", "known_error": "In our tests in r²SCAN, a cell about twice as large moved 35 shifts at 16 charged defects by a mean 0.02 eV (1.5% of their mean size) and at most 0.08, and 12 shifts at 6 neutral ones by a mean 0.04 eV (6%) and at most 0.15, at a deep defect in silicon. A cutoff of 600 eV with harder PAW files for the light elements moved 20 shifts by a mean 0.01 eV (0.7%). Like atoms' core levels in the perfect cells differ by up to 0.04 eV, and mostly by under 0.01, so a shift of under 0.1 eV means little. Searching 47 defects again, with three times the random moves, found a state that was over 0.1 eV lower at 5 of their 154 stable charges (3%), all in oxides.", "notes": ["V's own line isn't given, as this defect is the reference for V's other forms in this crystal."], "lines": [{"line": "O 1s", "atom": "O2", "which": "the O whose bonds the defect changes most, or one of several such, which is on or near a site of its own, 1.9 Å from the nearest part of the defect", "neighbours_in_r²SCAN": "1 V at 1.85 Å and 2 Ge at 1.92 to 1.95 Å", "Bader_charge_in_r²SCAN_e": -1.16, "against": "the line of O in the perfect crystal", "note": "With the hole the lowest empty level lies only 0.11 eV in r²SCAN and 0.03 eV in PBEsol above the highest filled one, at this k-point, and the far atoms feel only part of the charge that they do of a hole in the perfect crystal (69% in PBEsol). So some charge may have fallen towards that hole, or another final state may lie close by, and this shift is less sure.", "shift_eV": {"r²SCAN": 0.15, "HSE06": 0.23, "PBEsol": 0.1}, "agreement_between_methods": "The three methods don't settle the sign, as at least one is within 0.1 eV of zero. They span 0.13 eV, or 81% of their mean size.", "parts_in_r²SCAN_eV": {"initial_state": 0.81, "screening": -0.66}, "alignment_and_images_included_in_r²SCAN_eV": 0.3, "reference_sites_in_r²SCAN": [{"neighbours": "3 Ge at 1.88 to 1.91 Å", "Bader_charge_e": -1.29}]}, {"line": "Ge 2p", "atom": "Ge9", "which": "of the Ge at and around the defect, the one with the largest initial-state shift, which is on or near a site of its own, 2.9 Å from the nearest part of the defect", "neighbours_in_r²SCAN": "6 O at 1.86 to 1.92 Å", "Bader_charge_in_r²SCAN_e": 2.58, "against": "the line of Ge in the perfect crystal", "note": "With the hole the lowest empty level lies only 0.06 eV in PBEsol above the highest filled one, at this k-point. So some charge may have fallen towards that hole, or another final state may lie close by, and this shift is less sure.", "shift_eV": {"r²SCAN": 0.4, "HSE06": 0.43, "PBEsol": 0.38}, "agreement_between_methods": "The three methods agree on the sign. They span 0.05 eV, or 12% of their mean size.", "parts_in_r²SCAN_eV": {"initial_state": 0.48, "screening": -0.08}, "alignment_and_images_included_in_r²SCAN_eV": 0.29, "reference_sites_in_r²SCAN": [{"neighbours": "6 O at 1.88 to 1.91 Å", "Bader_charge_e": 2.58}]}], "structure_in_r²SCAN": {"shape": "One V lies on a 6-fold site of Ge, with 6 O at 1.85 to 1.90 Å.", "largest_force_eV_per_Å": 0.02, "triplet_above_the_closed_shell_at_this_structure_and_k_point_eV": 1.14, "nearest_and_most_shifted_atoms": {"columns": "atom, x, y and z (Å from the defect's middle), Bader charge (e), and initial-state shift (eV; Ge 2p and O 1s) from its own site in the perfect crystal, or for one of the defect's own atoms from its reference", "rows": ["V1 0.000 0.000 0.000 +2.38 –", "O2 -0.853 -0.852 1.406 -1.16 +0.81", "O3 -0.853 -0.853 -1.406 -1.16 +0.81", "O4 0.856 0.856 -1.407 -1.16 +0.80", "O5 0.855 0.856 1.407 -1.16 +0.80", "O6 1.346 -1.343 0.000 -1.20 +0.59", "O7 -1.344 1.347 0.000 -1.20 +0.59", "Ge8 0.002 0.002 2.897 +2.58 +0.48", "Ge9 0.002 0.003 -2.896 +2.58 +0.48", "O10 -1.355 -3.066 0.000 -1.29 +0.29", "O11 -3.066 -1.355 0.000 -1.29 +0.29", "O12 3.068 1.357 0.000 -1.29 +0.29", "O13 1.357 3.069 0.000 -1.29 +0.29", "O14 1.339 -1.336 2.857 -1.28 +0.39", "O15 1.339 -1.336 -2.857 -1.28 +0.39", "O16 -1.336 1.339 -2.857 -1.28 +0.39"]}, "primitive_cell_Å": ["0.0000 0.0000 2.8701", "4.4116 0.0000 0.0000", "0.0000 4.4116 0.0000"], "supercell_matrix": [[3, 0, 2], [-3, 2, 0], [-3, 0, 2]], "nearest_image_Å": 12.3}, "run_times": ["r²SCAN relaxation in VASP, with core levels and a triplet's single point (144 atoms): 933 s on 16 vCPUs (AMD EPYC).", "r²SCAN relaxation of the perfect cell in VASP, with core levels (144 atoms): 446 s on 16 vCPUs (AMD EPYC).", "r²SCAN single point in VASP, and its Bader charges in critic2, 2 runs (144 atoms): 471 to 783 s each on 16 vCPUs (AMD EPYC).", "r²SCAN single points without a core hole and with each, in VASP, from a semilocal warm-up, 3 runs (144 atoms): 334 to 1,956 s each on 16 vCPUs (AMD EPYC, Intel Xeon).", "HSE06 single point without a core hole, in VASP, from a semilocal warm-up, 2 runs (144 atoms): 1,291 to 1,653 s each on 16 vCPUs (AMD EPYC, Intel Xeon).", "HSE06 single point with a core hole, in VASP, from a semilocal warm-up, 4 runs (144 atoms): 765 to 1,526 s each on 16 vCPUs (AMD EPYC, Intel Xeon).", "PBEsol single points without a core hole and with each, in VASP, from a semilocal warm-up, 3 runs (144 atoms): 226 to 985 s each on 16 vCPUs (AMD EPYC).", "PBEsol single point without a core hole, in VASP, from a semilocal warm-up (144 atoms): 263 s on 16 vCPUs (AMD EPYC)."]}